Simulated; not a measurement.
{"formula": "Ba3Sc2ZrO9", "space_group": "P-3m1", "property": "electric field gradients and quadrupole couplings", "method": {"name": "r²SCAN", "program": "dft", "known_error": "In our tests on 74 crystals, none a known magnet or with a U, 83 quadrupole couplings lay typically 10% from the measured ones, but small ones can be far off, and in four salts with nearly degenerate d orbitals Fe's Mössbauer splittings were mostly 1.6 to 3 times too large."}, "notes": ["The gradients are for atoms at rest. Vzz is the tensor's principal value of largest size. A coupling is the size of eQVzz/h, for the isotope's tabulated quadrupole moment Q (Stone, IAEA, INDC(NDS)-0833, 2021). A site's number counts its element's sites in the structure's order.", "The gradients are those of the magnetic state, whose order, uneven filling of the orbitals or slight distortion can give a site a gradient or an asymmetry that the structure's symmetry forbids. Where it makes a site's atoms differ, the largest is given. An NQR line leaves out the hyperfine field of that order, which would split it.", "The remaining notes are on the crystal's structure and ground state.", "Without a U, r²SCAN can turn an insulating oxide or halide with moments into a metal.", "r²SCAN can give a metal moments that are too large, or that the real one lacks, and can choose the wrong order."], "caution": "Some of these results are doubtful; see the notes after them.", "values": {"sites": {"Ba1": {"Vzz_1e21_V_per_m2": -0.42, "asymmetry": 0.0, "isotope": "137Ba", "quadrupole_coupling_size_MHz": 2.42, "highest_NQR_line_MHz": 1.21}, "Ba2": {"Vzz_1e21_V_per_m2": 0.25, "asymmetry": 0.0, "isotope": "137Ba", "quadrupole_coupling_size_MHz": 1.44, "highest_NQR_line_MHz": 0.719}, "Sc": {"Vzz_1e21_V_per_m2": 0.03}, "Zr": {"Vzz_1e21_V_per_m2": -0.7, "asymmetry": 0.0, "isotope": "91Zr", "quadrupole_coupling_size_MHz": 2.96, "highest_NQR_line_MHz": 0.889}, "O1": {"Vzz_1e21_V_per_m2": -5.21, "asymmetry": 0.13, "isotope": "17O", "quadrupole_coupling_size_MHz": 3.23, "highest_NQR_line_MHz": 0.965}, "O2": {"Vzz_1e21_V_per_m2": -2.99, "asymmetry": 0.09, "isotope": "17O", "quadrupole_coupling_size_MHz": 1.85, "highest_NQR_line_MHz": 0.555}}}, "structure": {"cell": {"a": 5.922, "c": 7.27}, "sites": [["Ba", "1a", 0, 0, 0], ["Ba", "2d", "1/3", "2/3", 0.33], ["Sc", "2d", "1/3", "2/3", 0.83], ["Zr", "1b", 0, 0, 0.5], ["O", "3e", 0.5, 0, 0], ["O", "6i", 0.1661, 0.8339, 0.6666]], "relaxed_in": "r²SCAN", "starting_structure": "a calculated one from the Alexandria database"}, "ground_state": {"method": "r²SCAN", "program": "dft", "energy_above_hull_meV_per_atom": 67, "magnetic_order": "ferromagnetic"}, "notes_on_the_results": {"notes": ["At Ba1, Ba2, Zr, O1 and O2, a coarser mesh of k-points may change the gradient by up to a quarter, or by 0.04 × 10²¹ V/m² where it is small.", "At Sc the asymmetry comes out as 0.00, with Vzz along c, and 45Sc's coupling and highest NQR line as 0.174 and 0.037 MHz. Only Vzz is given as a value, and it shows only that the gradient is near zero, since in a metal so small a one may be mostly the k-mesh's noise.", "The remaining notes are on the crystal's structure and ground state.", "The ground state's Fermi level lies about 0.4 eV below a gap of about 4.1 eV, with 2 holes between them for every 15 atoms."]}, "run_times": {"this_property": ["r²SCAN single point with electric field gradients, 2 runs (15 atoms, spin-polarised): 20 s (525 k-points) and 52 s (972 k-points) on 16 vCPUs (AMD EPYC)."]}}